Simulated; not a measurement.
{"conductor": "Ir (fcc)", "grain_boundary": "asymmetric 45.0° boundary (4 -4 1)/(-1 -14 10) (Σ99)", "series": ["Asymmetric high-angle grain boundaries in Ir (fcc)", "The asymmetric 45.0° boundary (4 -4 1)/(-1 -14 10) (Σ99) in cubic conductors"], "method_of_the_energies": "Plane-wave PAW DFT in our DFT code, at 0 K, without vibrations or spin–orbit coupling. The periodic cell has 273 atoms, and two boundaries about 16 Å apart, which an inversion makes alike. r²SCAN relaxed its atoms (to 0.015 eV/Å, on a coarser mesh, and without the program's test for saddles) and its third vector. The energies are single points on a mesh of 16 k-points in the whole zone, in a single layer along the normal, with a Gaussian smearing of 0.15 eV extrapolated to none, and with the search for lower electronic states on. Those in PBEsol and RPBE are on r²SCAN's structures, scaled evenly to each method's own bulk volume. The plane waves fade out smoothly around 570 eV in r²SCAN, 450 eV in PBEsol and 450 eV in RPBE. The boundary's energy is the excess over the perfect crystal, on the same k-points in the plane, so that much of their error cancels.", "method_of_the_resistance": "Landauer transmission at zero bias between two semi-infinite perfect crystals, from plane-wave PAW DFT in our DFT code, in r²SCAN, PBEsol, LAK (the meta-GGA of Lebeda, Aschebrock and Kümmel) and PBEsol+SOC (with spin–orbit coupling), all on one structure. The junction's potential comes from a slab of 407 atoms, with about 15 Å or more of each crystal, k-points that span 38 Å or more, a Gaussian smearing of 0.1 eV and no search for lower electronic states. Each crystal's potential comes from a bulk run of its own. The plane waves fade out smoothly around 570 eV in r²SCAN, 330 eV in PBEsol, 570 eV in LAK and 330 eV in PBEsol+SOC. The conductance per area, G, is averaged over the electrons' energies at 300 K, with the atoms at rest, and is summed over 38 inequivalent k-points in r²SCAN, on a fixed mesh of 12×6. With G₁ and G₂ the perfect crystals' ballistic conductances, the specific resistance is 1/G − (1/G₁ + 1/G₂)/2, a formula that takes the arriving electrons' directions to be randomised. 1 fΩ m² is 10⁻¹⁵ Ω m². The junction is one boundary of the periodic cell, cut midway to the next on each side, and not relaxed again. The program's second, refined self-consistent run was left out.", "structure_found_by": "Learned potentials only proposed the structures. 2 independent searches, and one more from their best, made 1,629 trials on the learned NEP89 and PET-MAD-XS, many with annealing, that varied the grains' slide and the boundary's number of atoms. The learned PET-MAD ranked the best. r²SCAN relaxed 5 candidates, and this is the lowest that ended soundly, as the relaxation's mesh ranked them. No larger repeat was tried, and the search kept the boundary to a layer about 10 Å thick.", "tests": "These tests began from our usual meshes, which have a single layer of k-points along the normal. We tested one randomly drawn high-angle boundary in each of nine conductors, in r²SCAN. Grains about 1.7 times as thick changed the energy by at most 3%. Outside MoSi2, they changed the resistance by 4% in Cu and by under 2% in the rest. In six, 18 Å of each crystal in place of 11, and a finer sum over k-points, each changed the resistance by under 1%. MoSi2's changed by 7% with a longer slab and by 2% with a finer sum. Searches twice as long, from other seeds, changed the energy by at most 1.9% for eight boundaries in elemental metals and eight in compounds, but two of their resistances by 5 and 9%. For one boundary each in CoAl, RhAl, IrAl, NiSi and NiSi2, 22 Å of each crystal in place of 15 changed the resistance by at most 0.4%, though a crystal's potential had strayed by up to 0.5 eV. On 15 ordered grain boundaries in 11 conductors, 25 Å of each crystal in the slab changed the resistance by at most 0.5%. As a second code, SIESTA with TBtrans repeated 21 of our smaller general boundaries and faults in PBEsol, on the same structures and by the same formula. Of those, 9 had guests, and all were drawn at random. Our DFT code's whole resistance differed from SIESTA's by a median 0.9%, and by at most 19%.", "lab_check": "This method missed its lab check. As a share of what measured polycrystals show for each boundary crossed, which is itself uncertain by up to twofold, the median resistance of three to five clean general boundaries was about 110% in Al, 30% in Cu and 30% in Ni. Against less certain measurements it was about 110% in Ag, 50% in Au and 90% in Mo. In Zn the search gave too few boundaries to compare. Earlier studies by this method missed too, as real boundaries in bulk metals resisted more than the calculated ones. These energies haven't been compared with measurements.", "geometry": {"chosen": "At random, from the boundaries with unlike planes on the two sides that fit a small periodic cell, are turned by over 15° and lie over 10° from a symmetric one, leaving out those near Σ3 to Σ11. It stands for a general boundary, but isn't a draw from a real film's.", "lower grain": {"plane": "(4 -4 1)", "along_x": "[1 1 0]"}, "upper grain": {"plane": "(-1 -14 10)", "along_x": "[4 -1 -1]"}, "disorientation_deg": 45.0, "that_smallest_equivalent_rotation's_axis_from_the_boundary's_normal_deg": 90, "sigma": 99, "largest_strain_of_either_grain_in_the_plane_percent": 0.0, "r²SCAN_lattice_constants_A": [3.845, 3.845, 3.845]}, "energy_J_m2": {"r²SCAN": 1.94, "PBEsol": 2.12, "RPBE": 1.77}, "resistance": {"r²SCAN": {"specific_resistance_fOhm_m2": 0.69, "conductance_per_fOhm_m2": 0.8447, "perfect_crystal's_ballistic_conductance_per_fOhm_m2": {"lower grain": 2.02, "upper grain": 2.03}, "percent_of_channels_reflected": {"lower grain": 58.1, "upper grain": 58.4}, "percent_that_must_reflect_for_want_of_a_channel_at_the_same_wavevector_of_this_cell": {"lower grain": 5.0, "upper grain": 6.0}, "change_in_the_resistance_on_every_other_k_point_percent": 0.7}, "PBEsol": {"specific_resistance_fOhm_m2": 0.671, "conductance_per_fOhm_m2": 0.8609, "perfect_crystal's_ballistic_conductance_per_fOhm_m2": {"lower grain": 2.03, "upper grain": 2.05}, "percent_of_channels_reflected": {"lower grain": 57.5, "upper grain": 57.9}, "percent_that_must_reflect_for_want_of_a_channel_at_the_same_wavevector_of_this_cell": {"lower grain": 5.0, "upper grain": 6.0}, "change_in_the_resistance_on_every_other_k_point_percent": 1.2}, "LAK": {"specific_resistance_fOhm_m2": 0.727, "conductance_per_fOhm_m2": 0.8132, "perfect_crystal's_ballistic_conductance_per_fOhm_m2": {"lower grain": 1.98, "upper grain": 2.0}, "percent_of_channels_reflected": {"lower grain": 59.0, "upper grain": 59.3}, "percent_that_must_reflect_for_want_of_a_channel_at_the_same_wavevector_of_this_cell": {"lower grain": 5.0, "upper grain": 5.0}, "change_in_the_resistance_on_every_other_k_point_percent": 0.5}, "PBEsol+SOC": {"specific_resistance_fOhm_m2": 0.701, "conductance_per_fOhm_m2": 0.8199, "perfect_crystal's_ballistic_conductance_per_fOhm_m2": {"lower grain": 1.92, "upper grain": 1.94}, "percent_of_channels_reflected": {"lower grain": 57.2, "upper grain": 57.7}, "percent_that_must_reflect_for_want_of_a_channel_at_the_same_wavevector_of_this_cell": {"lower grain": 4.0, "upper grain": 5.0}, "change_in_the_resistance_on_every_other_k_point_percent": 1.1}}, "its_range_across_methods_as_percent_of_their_mean": 8.1, "resistivity_that_one_such_boundary_across_a_line_every_10_nm_would_add_uOhm_cm": {"r²SCAN": 6.9, "PBEsol": 6.71, "LAK": 7.27, "PBEsol+SOC": 7.01}, "resistance_over_that_of_a_wall_that_scatters_every_electron_at_random": {"r²SCAN": 1.4, "PBEsol": 1.4, "LAK": 1.4, "PBEsol+SOC": 1.4}, "copper_by_the_same_methods": {"of": "the same boundary", "specific_resistance_fOhm_m2": {"r²SCAN": 0.194, "PBEsol": 0.194, "LAK": 0.2}, "this_one's_over_that": {"r²SCAN": 3.6, "PBEsol": 3.5, "LAK": 3.6}}, "another_form_of_this_boundary": {"about": "In r²SCAN, the next form, as the relaxation's mesh ranked them.", "energy_J_m2": 1.95, "specific_resistance_fOhm_m2": 0.666}, "the_boundary": {"about": "In r²SCAN, against the perfect crystal with as many atoms. An atom is disturbed if its dozen or so nearest neighbours lie, as a root mean square, over 0.27 Å from their places on either side.", "repeat's_area_A2": 127.4, "excess_volume_A3_per_A2": 0.38, "disturbed_atoms_per_nm2": 37.7, "thickness_of_their_layer_A": 7.0, "change_in_pairs_within_3.28_A_per_nm2": {"Ir–Ir": -27.5}, "shortest_distances_A": {"Ir–Ir": {"here": 2.47, "in_the_bulk": 2.72}}, "roomiest_hole's_distance_to_its_atoms_A": {"here": 2.32, "in_the_bulk": 1.92}}, "structure": {"repeat_in_the_plane_A": [[8.1564, 0.0, 0.0], [2.7188, 15.6184, 0.0]], "lower_crystal": {"fills_the_heights_below_A": -0.167, "vectors_A": [[2.7188, 0.0, 0.0], [0.0, 15.6184, 0.0], [-1.3594, -5.9161, 0.3347]], "atoms_A": [["Ir", 4.078, 15.618, 0.0]]}, "atoms_between_A": [["Ir", 6.801, -0.001, -0.005], ["Ir", 4.078, 0.0, 0.0], ["Ir", 1.355, 0.001, 0.005], ["Ir", 2.715, 9.706, 0.313], ["Ir", 8.158, 9.694, 0.334], ["Ir", 5.439, 9.698, 0.333], ["Ir", 6.794, 3.785, 0.673], ["Ir", 4.076, 3.785, 0.679], ["Ir", 1.366, 3.784, 0.691], ["Ir", 5.437, 13.484, 0.993], ["Ir", 2.717, 13.491, 0.995], ["Ir", 8.155, 13.499, 1.009], ["Ir", 6.797, 7.575, 1.322], ["Ir", 4.07, 7.569, 1.36], ["Ir", 1.362, 7.569, 1.359], ["Ir", 2.718, 1.651, 1.668], ["Ir", 5.438, 1.659, 1.674], ["Ir", 8.157, 1.662, 1.689], ["Ir", 9.515, 11.36, 1.986], ["Ir", 4.074, 11.352, 1.987], ["Ir", 6.798, 11.364, 1.993], ["Ir", 8.154, 5.437, 2.34], ["Ir", 5.435, 5.439, 2.343], ["Ir", 2.714, 5.444, 2.358], ["Ir", 4.079, 15.157, 2.665], ["Ir", 9.522, 15.153, 2.667], ["Ir", 6.799, 15.167, 2.69], ["Ir", 5.441, 9.221, 2.996], ["Ir", 8.152, 9.219, 3.001], ["Ir", 2.721, 9.24, 3.002], ["Ir", 6.794, 3.313, 3.329], ["Ir", 4.064, 3.314, 3.36], ["Ir", 1.372, 3.322, 3.374], ["Ir", 2.722, 13.01, 3.654], ["Ir", 5.431, 13.013, 3.657], ["Ir", 8.166, 13.033, 3.671], ["Ir", 6.801, 7.09, 3.98], ["Ir", 4.076, 7.102, 4.037], ["Ir", 1.341, 7.095, 4.064], ["Ir", 5.442, 1.189, 4.355], ["Ir", 2.713, 1.216, 4.364], ["Ir", 8.159, 1.23, 4.372], ["Ir", 6.815, 10.913, 4.635], ["Ir", 4.105, 10.856, 4.64], ["Ir", 9.518, 10.883, 4.666], ["Ir", 5.416, 4.954, 5.008], ["Ir", 8.14, 4.918, 5.035], ["Ir", 2.699, 4.953, 5.069], ["Ir", 4.094, 14.701, 5.298], ["Ir", 6.779, 14.694, 5.324], ["Ir", 9.536, 14.681, 5.344], ["Ir", 2.694, 8.719, 5.685], ["Ir", 5.498, 8.74, 5.726], ["Ir", 8.129, 8.754, 5.792], ["Ir", 6.787, 2.846, 6.017], ["Ir", 4.085, 2.821, 6.071], ["Ir", 1.291, 2.894, 6.207], ["Ir", 8.178, 12.57, 6.314], ["Ir", 2.776, 12.546, 6.345], ["Ir", 5.468, 12.654, 6.372], ["Ir", 6.749, 6.547, 6.535], ["Ir", 1.352, 6.558, 6.729], ["Ir", 4.06, 6.601, 6.762], ["Ir", 2.69, 0.706, 7.019], ["Ir", 5.362, 0.572, 7.047], ["Ir", 8.148, 0.74, 7.067], ["Ir", 4.092, 10.363, 7.224], ["Ir", 6.727, 10.634, 7.235], ["Ir", 9.618, 10.446, 7.284], ["Ir", 2.784, 4.484, 7.724], ["Ir", 5.466, 4.556, 7.79], ["Ir", 4.001, 14.284, 7.878], ["Ir", 9.496, 14.129, 7.941], ["Ir", 2.766, 8.302, 8.257], ["Ir", 6.824, 8.369, 8.309], ["Ir", 6.612, 2.275, 8.553], ["Ir", 4.048, 2.233, 8.659], ["Ir", 7.171, 12.944, 8.7], ["Ir", 7.762, 5.813, 8.733], ["Ir", 0.753, 3.413, 8.878], ["Ir", 3.533, 12.007, 9.035], ["Ir", 8.151, 10.517, 9.341], ["Ir", 1.405, 0.825, 9.473], ["Ir", 4.661, 9.311, 9.533], ["Ir", 5.797, -0.017, 9.724], ["Ir", 8.974, 7.99, 9.742], ["Ir", 5.433, 6.702, 9.803], ["Ir", 1.852, 5.468, 10.051], ["Ir", 5.052, 13.897, 10.084], ["Ir", 9.491, 12.683, 10.228], ["Ir", 6.291, 4.238, 10.316], ["Ir", 5.88, 11.441, 10.467], ["Ir", 2.691, 3.0, 10.596], ["Ir", 2.285, 10.154, 10.603], ["Ir", 7.33, 1.702, 10.876], ["Ir", 6.784, 8.885, 10.931], ["Ir", 3.584, 0.495, 10.965], ["Ir", 3.185, 7.628, 10.984], ["Ir", 2.705, 14.843, 11.154], ["Ir", 7.692, 6.343, 11.338], ["Ir", 7.288, 13.627, 11.366], ["Ir", 4.09, 5.1, 11.532], ["Ir", 3.588, 12.301, 11.655], ["Ir", 8.597, 3.87, 11.749], ["Ir", 8.142, 11.043, 11.901], ["Ir", 4.98, 2.623, 11.994], ["Ir", 4.528, 9.78, 12.141], ["Ir", 1.374, 1.358, 12.209], ["Ir", 9.054, 8.497, 12.35], ["Ir", 5.875, 0.103, 12.404], ["Ir", 5.423, 7.238, 12.537], ["Ir", 4.969, 14.449, 12.662], ["Ir", 1.835, 6.009, 12.729], ["Ir", 9.502, 13.181, 12.873], ["Ir", 6.33, 4.728, 13.001], ["Ir", 5.884, 11.926, 13.117], ["Ir", 2.705, 3.471, 13.218], ["Ir", 2.267, 10.655, 13.322], ["Ir", 7.254, 2.232, 13.458], ["Ir", 6.8, 9.386, 13.567], ["Ir", 3.616, 0.941, 13.662], ["Ir", 3.172, 8.119, 13.764], ["Ir", 2.718, 15.314, 13.88], ["Ir", 7.699, 6.85, 14.004], ["Ir", 7.253, 14.058, 14.091], ["Ir", 4.068, 5.594, 14.213], ["Ir", 3.629, 12.791, 14.345], ["Ir", 8.609, 4.346, 14.452], ["Ir", 8.152, 11.522, 14.559], ["Ir", 4.977, 3.073, 14.682], ["Ir", 4.532, 10.254, 14.789], ["Ir", 1.366, 1.823, 14.899], ["Ir", 9.058, 8.99, 14.992], ["Ir", 5.895, 0.552, 15.106], ["Ir", 5.437, 7.728, 15.222], ["Ir", 4.983, 14.905, 15.332], ["Ir", 1.806, 6.467, 15.44], ["Ir", 9.506, 13.641, 15.541]], "upper_crystal": {"fills_the_heights_above_A": 15.611, "vectors_A": [[8.1564, 0.0, 0.0], [2.7188, 15.6184, 0.0], [-0.4531, 7.1782, 0.1116]], "atoms_A": [["Ir", 6.34, 5.206, 15.667]]}}, "run_times": ["r²SCAN relaxation of the bulk, in our DFT code (1 atoms): 6 s on 16 vCPUs (AMD EPYC).", "search for the boundary's low forms, on the learned potentials NEP89, PET-MAD-XS and PET-MAD, 3 runs: 2,309 to 2,347 s each on 32 vCPUs (AMD EPYC, Intel Xeon).", "r²SCAN relaxation of a form of the boundary, in our DFT code, 5 runs (273 to 290 atoms): 285 to 2,807 s each on 32 vCPUs (AMD EPYC, AMD EPYC 9755).", "r²SCAN single points of the grains' perfect crystals, in our DFT code, 2 runs (1 atoms): 8 to 134 s each on 16 vCPUs (Intel Xeon, Intel Xeon 6975P-C).", "r²SCAN single point of the bicrystal, in our DFT code, 2 runs (273 to 290 atoms): 189 to 202 s each on one H100.", "PBEsol relaxation of the bulk, in our DFT code (1 atoms): 6 s on 16 vCPUs (AMD EPYC).", "PBEsol single point of the bicrystal, in our DFT code (273 atoms): 78 s on one H100.", "PBEsol single points of the grains' perfect crystals, in our DFT code (1 atoms): 33 s on 16 vCPUs (Intel Xeon 6975P-C).", "RPBE relaxation of the bulk, in our DFT code (1 atoms): 9 s on 16 vCPUs (AMD EPYC).", "RPBE single point of the bicrystal, in our DFT code (273 atoms): 79 s on one H100.", "RPBE single points of the grains' perfect crystals, in our DFT code (1 atoms): 40 s on 16 vCPUs (AMD EPYC).", "r²SCAN transmission in our DFT code, 2 runs (407 to 416 atoms): 788 to 824 s each on one H100.", "PBEsol transmission in our DFT code (407 atoms): 348 s on one H100.", "LAK transmission in our DFT code (407 atoms): 790 s on one H100.", "transmission in our DFT code, with no result as it ran out of memory: 188 s on one H100.", "PBEsol+SOC transmission in our DFT code, in which at least one calculation stopped for want of memory: 2,231 s on 32 vCPUs (Intel Xeon).", "PBEsol+SOC transmission in our DFT code (407 atoms): 3,935 s on one H100."]}